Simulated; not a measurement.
{"formula": "U2Pu3NbN6", "space_group": "C2/m", "property": "relaxed structure and formation energy", "method": {"name": "r²SCAN", "program": "dft", "known_error": "On compounds of Pa to Cm in our tests, with or without rVV10, it missed over 50 measured formation enthalpies by 0.07 to 0.08 eV per atom and 147 volumes by 2.2% on average."}, "notes": ["A learned potential took the relaxation's first steps, and DFT finished it. No distortion of lower symmetry was looked for, except any that an order of spins or orbitals brings, so the crystal may be unstable against one.", "The values with spin–orbit coupling rest on a further run, with no atom moved and the spins started along c. All the others leave it out. With Pa to Cm we haven't tested the coupling's effect on the formation energy against measurement, and it can differ much between functionals and between programs.", "The hull is built from a list of measured and predicted phases of these elements, in the same method. Most of those were relaxed by a learned potential and then loosely by DFT, which in a few left the potential's cell as it was.", "In our tests the cohesive energies of 22 transition metals missed by 0.4 eV per atom on average, and a compound carries its elements' errors in proportion.", "In our tests the cohesive energies of Th to Cm missed by up to 1 eV per atom.", "The density takes Pu's mass number as 244.", "A label such as Pu1 counts that element's sites, in the structure's order.", "Our list of phases has no other structure of this formula, so none was compared.", "A partly filled 5f shell has several states in r²SCAN, and a calculation can end in one that is up to 0.1 eV per atom above the lowest, with another gap and another ranking of the magnetic orders. In our tests, r²SCAN's volumes for metals with moments on uranium, plutonium or americium ran from 6% too small to 15% too large. In our tests against measurement, r²SCAN bound U₂N₃ too strongly, by 0.12 to 0.15 eV per atom, though it had UN's formation energy right.", "The moments on uranium and plutonium are the spins alone, without the orbital moment, which opposes the spin and is usually as large or larger. The real moments on uranium and plutonium, and their order, may be quite different, and in many such metals they vanish. With five 5f electrons plutonium's real moment is about 1 μB at most, and with six it is zero, so a larger spin here doesn't mean a larger real moment.", "Uranium and plutonium have no stable isotopes, so this crystal is radioactive.", "r²SCAN can give a metal moments that are too large, or that the real one lacks, and can choose the wrong order."], "caution": "Some of these results are doubtful; see the notes after them.", "structure": {"cell": {"a": 5.857, "b": 10.147, "c": 6.034, "beta": 108.82}, "sites": [["U", "4g", 0, 0.1666, 0], ["Pu", "2c", 0, 0, 0.5], ["Pu", "4h", 0, 0.3356, 0.5], ["Nb", "2b", 0, 0.5, 0], ["N", "4i", 0.2475, 0, 0.2175], ["N", "8j", 0.2343, 0.3374, 0.2161]], "relaxed_in": "r²SCAN", "before_relaxation": {"source": "a calculated one from the Alexandria database", "space_group": "C2/m", "cell": {"a": 5.882, "b": 10.194, "c": 5.913, "beta": 109.23}, "sites": [["U", "4g", 0, 0.1669, 0], ["Pu", "2c", 0, 0, 0.5], ["Pu", "4h", 0, 0.3369, 0.5], ["Nb", "2b", 0, 0.5, 0], ["N", "4i", 0.2491, 0, 0.2295], ["N", "8j", 0.2402, 0.3362, 0.2285]]}}, "values": {"formation_energy_eV_per_atom": -1.561, "energy_above_hull_meV_per_atom": 0, "cohesive_energy_eV_per_atom": 6.21, "band_gap_eV": 0.0, "states_at_fermi_level_per_eV_per_atom": 0.29, "unenhanced_sommerfeld_coefficient_mJ_per_K2_per_mol_of_atoms": 0.69, "density_g_per_cm3": 13.55, "volume_Å3_per_atom": 14.14, "magnetic_order": "ferrimagnetic", "kind_of_order_is_decided_in_this_method": true, "net_moment_μB_per_formula_unit": 12.97, "formation_energy_with_spin_orbit_eV_per_atom": -1.588, "band_gap_with_spin_orbit_eV": 0.0, "states_at_fermi_level_with_spin_orbit_per_eV_per_atom": 0.43, "dimensions_of_bonding": 3, "is_polar": false, "nearest_neighbours_Å": {"Nb–N": 2.27, "U–N": 2.33, "Pu–N": 2.5}, "neighbours": {"U": "6 N (4 at 2.33 and 2 at 2.34 Å), 3 Nb at 3.38 Å, 3 U at 3.38 Å and 6 Pu (4 at 3.46 and 2 at 3.47 Å) [UN₆ octahedron, angles 84 to 95°]", "Pu1": "6 N (4 at 2.52 and 2 at 2.57 Å), 6 Pu (4 at 3.37 and 2 at 3.40 Å), 4 U at 3.46 Å and 2 Nb at 3.46 Å [PuN₆ octahedron, angles 82 to 98°]", "Pu2": "6 N (2 at 2.50, 2 at 2.52 and 2 at 2.59 Å), 6 Pu (1 at 3.34, 2 at 3.37 and 3 at 3.40 Å), 2 Nb at 3.45 Å and 4 U (2 at 3.46 and 2 at 3.47 Å) [PuN₆ octahedron, angles 82 to 97°]", "Nb": "6 N at 2.27 Å, 6 U at 3.38 Å and 6 Pu (4 at 3.45 and 2 at 3.46 Å) [NbN₆ octahedron, angles 87 to 93°]", "N1": "1 Nb at 2.27 Å, 2 U at 2.34 Å and 3 Pu (2 at 2.50 and 1 at 2.57 Å)", "N2": "1 Nb at 2.27 Å, 2 U at 2.33 Å and 3 Pu (2 at 2.52 and 1 at 2.59 Å)"}, "lowest_mixture_of_other_formulas": [{"formula": "UPu3N4", "space_group": "P2/c", "share_of_atoms": 0.667, "formation_energy_eV_per_atom": -1.581, "structure_is_from": "Alexandria"}, {"formula": "UNbN2", "space_group": "Pnma", "share_of_atoms": 0.333, "formation_energy_eV_per_atom": -1.509, "structure_is_from": "the Materials Project"}], "energy_above_that_mixture_meV_per_atom": -5}, "notes_on_the_results": {"notes": ["The states at the Fermi level are averaged over about 0.1 eV. Its bands overlap so little that this average may be what gives it most of them, so they and the Sommerfeld coefficient are only rough.", "Through its 6 N, U shares edges with 3 U, 6 Pu and 3 Nb, and corners with 6 Pu. Through its 6 N, each Pu shares edges with 4 U, 6 Pu and 2 Nb, and corners with 4 U and 2 Nb. Through its 6 N, Nb shares edges with 6 U and 6 Pu, and corners with 6 Pu.", "The formation energy is relative to α-U, distorted δ-Pu (not its usual form, antiferromagnetic in r²SCAN, unlike the real metal), bcc Nb and N₂ molecules.", "It has no gap, as the valence and conduction bands overlap, by at least 0.16 eV. DFT can miss strong correlation in the 5f bands of uranium and plutonium, so the real states at the Fermi level may be quite different.", "With spin–orbit coupling it has no gap, as the valence and conduction bands, of both spins together, overlap by at least 0.14 eV. Without it there is none, as they overlap by at least 0.16 eV. The two overlaps come from different k-points, so a change in them needn't all be the coupling's."]}, "run_times": {"relaxation_and_ground_state": ["The learned potential PET-OMat, first guess at the structure, which DFT may not use (12 atoms): 6 s on 4 vCPUs (AMD EPYC).", "r²SCAN single point (12 atoms, 63 k-points, spin-polarised): 4.1 min on 4 vCPUs (Intel Xeon).", "r²SCAN single point, 22 runs (spin-polarised): from 54 s (12 atoms, 294 k-points, light settings) to 12 min (24 atoms, 280 k-points) on 16 vCPUs, summing to 74 min.", "r²SCAN relaxation (12 atoms, 252 k-points, spin-polarised, 8 steps): 2.4 min on 16 vCPUs (AMD EPYC).", "r²SCAN relaxation (24 atoms, 126 k-points, spin-polarised, 9 steps): 47 min on 32 vCPUs (Intel Xeon).", "r²SCAN relaxation, with its SCF unconverged (24 atoms, 126 k-points, spin-polarised): 4.8 min on 16 vCPUs (AMD EPYC).", "r²SCAN single point with band energies, 4 runs (12 atoms, 525 k-points, spin-polarised): from 1.7 min (bands at 402 k-points) to 2.8 min (bands at 61 k-points) on 16 vCPUs, summing to 8.4 min.", "r²SCAN single point with density of states (12 atoms, 5×5×5 k-mesh, 10×10×10 k-mesh for the density of states, spin-polarised): 1.9 min on 16 vCPUs (Intel Xeon).", "r²SCAN+SOC single point with density of states (12 atoms, 5×5×5 k-mesh, 10×10×10 k-mesh for the density of states): 6.0 min on 16 vCPUs (Intel Xeon).", "r²SCAN+SOC single point with band energies (12 atoms, 5×5×5 k-mesh, bands at 17 k-points): 5.0 min on 16 vCPUs (Intel Xeon).", "Together these used 52 vCPU-hours."]}}